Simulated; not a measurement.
{"formula": "Y2RhAgAl4", "space_group": "Amm2", "property": "relaxed structure and formation energy", "method": {"name": "r²SCAN", "program": "dft", "known_error": "On alloys and other crystals with few anions or none in our tests, it missed measured formation enthalpies by 0.05 eV per atom and volumes by 1.5% on average. Its competing phases and elements may have used any of our builds. Put on one zero, their energies agreed within 0.13 meV per atom in nine of ten, but about one magnetic run in fifty ended in another state."}, "notes": ["A learned potential took the relaxation's first steps, and DFT finished it. No distortion of lower symmetry was looked for, except any that an order of spins or orbitals brings, so the crystal may be unstable against one.", "The hull is built from a list of measured and predicted phases of these elements, in the same method. Most of those were relaxed by a learned potential and then loosely by DFT, which in a few left the potential's cell as it was.", "In our tests the cohesive energies of 22 transition metals missed by 0.4 eV per atom on average, and a compound carries its elements' errors in proportion.", "The states at the Fermi level are averaged over about 0.1 eV.", "A label such as Y1 counts that element's sites, in the structure's order.", "The formation energy is relative to hcp Y (ferromagnetic in r²SCAN, unlike the real metal; the moments lower that metal by about 40 meV per Y atom), fcc Rh, fcc Ag and fcc Al.", "Our list of phases has no other structure of this formula, so none was compared."], "values": {"formation_energy_eV_per_atom": -0.658, "energy_above_hull_meV_per_atom": 56, "cohesive_energy_eV_per_atom": 4.52, "band_gap_eV": 0.0, "states_at_fermi_level_per_eV_per_atom": 0.41, "unenhanced_sommerfeld_coefficient_mJ_per_K2_per_mol_of_atoms": 0.97, "density_g_per_cm3": 5.36, "volume_Å3_per_atom": 19.23, "magnetic_order": "none", "dimensions_of_bonding": 3, "is_polar": true, "nearest_neighbours_Å": {"Rh–Al": 2.56, "Ag–Al": 2.63, "Y–Rh": 2.87, "Y–Ag": 2.93}, "neighbours": {"Y1": "3 Rh (1 at 2.87 and 2 at 3.14 Å), 10 Al (4 at 3.08, 2 at 3.24 and 4 at 3.34 Å), 2 Y at 3.77 Å and 2 Ag at 3.77 Å", "Y2": "3 Ag (1 at 2.93 and 2 at 3.10 Å), 10 Al (4 at 3.13, 2 at 3.24 and 4 at 3.41 Å), 2 Rh at 3.75 Å and 2 Y at 3.77 Å", "Rh": "6 Al (2 at 2.56 and 4 at 2.60 Å) and 3 Y (1 at 2.87 and 2 at 3.14 Å)", "Ag": "6 Al (2 at 2.63 and 4 at 2.65 Å) and 3 Y (1 at 2.93 and 2 at 3.10 Å)", "Al1": "2 Rh at 2.60 Å, 4 Al (1 at 2.63, 1 at 3.08 and 2 at 3.15 Å), 1 Ag at 2.63 Å and 5 Y (2 at 3.13, 1 at 3.24 and 2 at 3.34 Å)", "Al2": "1 Rh at 2.56 Å, 2 Ag at 2.65 Å, 4 Al (1 at 2.81, 1 at 3.08 and 2 at 3.15 Å) and 5 Y (2 at 3.08, 1 at 3.24 and 2 at 3.41 Å)"}, "lowest_mixture_of_other_formulas": [{"formula": "Y2Rh3Al9", "space_group": "Cmcm", "share_of_atoms": 0.438, "formation_energy_eV_per_atom": -0.894, "structure_is_from": "the Materials Project"}, {"formula": "YAgAl", "space_group": "Imm2", "share_of_atoms": 0.375, "formation_energy_eV_per_atom": -0.469, "structure_is_by_analogy": true}, {"formula": "Y2RhAl3", "space_group": "P6_3/mmc", "share_of_atoms": 0.188, "formation_energy_eV_per_atom": -0.781, "structure_is_from": "Alexandria"}], "energy_above_that_mixture_meV_per_atom": 56}, "structure": {"cell": {"a": 6.944, "b": 4.288, "c": 10.334}, "sites": [["Y", "2a", 0, 0, 0], ["Y", "2b", 0.5, 0, 0.1416], ["Rh", "2a", 0, 0, 0.2779], ["Ag", "2b", 0.5, 0, 0.8581], ["Al", "4c", 0.189, 0, 0.713], ["Al", "4c", 0.2975, 0, 0.4244]], "relaxed_in": "r²SCAN", "before_relaxation": {"source": "a calculated one from the Open Quantum Materials Database", "space_group": "Amm2", "cell": {"a": 6.964, "b": 4.315, "c": 10.327}, "sites": [["Y", "2a", 0, 0, 0], ["Y", "2b", 0.5, 0, 0.145], ["Rh", "2a", 0, 0, 0.2788], ["Ag", "2b", 0.5, 0, 0.8596], ["Al", "4c", 0.1899, 0, 0.7112], ["Al", "4c", 0.2968, 0, 0.4297]]}}, "notes_on_the_results": {"notes": ["No lower state came from starting with parallel or opposed spins."]}, "run_times": {"relaxation_and_ground_state": ["The learned potential PET-MAD, first guess at the structure, which DFT may not use (8 atoms): 13 s on 4 vCPUs (AMD EPYC).", "r²SCAN single point, 8 runs (8 atoms): from 8 s (240 k-points, light settings) to 23 s (576 k-points) on 4 vCPUs (AMD EPYC), summing to 2.2 min.", "r²SCAN single point, 4 runs (16 atoms, spin-polarised, light settings): from 14 s (120 k-points) to 17 s (150 k-points) on 16 vCPUs (AMD EPYC), summing to 62 s.", "r²SCAN relaxation (8 atoms, 240 k-points, 6 steps): 11 s on 16 vCPUs (AMD EPYC).", "r²SCAN single point with band energies (8 atoms, 288 k-points, bands at 262 k-points): 11 s on 16 vCPUs (AMD EPYC).", "Together these used 32 vCPU-minutes."]}}